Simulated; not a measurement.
{"series": "Selective deposition: Ru(acac)₂(CO)₂ [bis(acetylacetonato)dicarbonylruthenium], after each inhibitor, on two surfaces. The first is bare Ru(0001), and the second is amorphous SiO₂ with 4.1 OH per nm²", "what_changes": "the inhibitor", "about": "These values are gathered from the members' own records, and the series may have further members that aren't given here. A pair of members is compared in the methods that have both. The methods disagree on it if two put it in opposite orders, each by more than any stated margin, and it's otherwise too close to tell if one is within that margin. Signs are counted likewise. A percentage is null where the mean size is within the margin. Agreement between methods doesn't show that they're right.", "quantities": [{"quantity": "the inhibitor's binding energy on the first clean surface less that on the second, in eV, which is negative where the first binds it more strongly", "methods_and_checks": ["Plane-wave PAW DFT, on periodic slabs. Learned potentials quenched any glass and proposed the poses and paths, and r²SCAN+rVV10 refined the lowest, so it gives the structures, bond lengths and charges. The other functionals' energies are single points on those structures, with hybrids only where the slab has a gap. A lower pose or path may exist, and only a few sorts of first reaction were searched. This method's transition states missed our check against measurements: r²SCAN+rVV10 put 18 of 19, mostly of small molecules on silicon and metals, lower against the gas than experiments do, and was off by 0.38 eV on average (76% of their mean size, or 3.7 decades in a rate at 250 °C), and rev-vdW-DF2 by 0.30 eV (59%). A second check judged r²SCAN+rVV10's mean errors by pass marks that we fixed beforehand. Its measurements are mostly of small molecules, and its desorptions mostly of weakly bound ones, near 200 K. The 55 free-energy barriers to desorption from metals were 22% off, mostly too high, which passes, but is no better than guessing one value for all (rev-vdW-DF2 was 30% off, mostly too low, and misses). Without Au and Ag r²SCAN+rVV10's error is 32%, which would miss. The 31 on bare oxides and graphite were 18% off, which passes (rev-vdW-DF2 was 29% off, and misses). The 20 prefactors of desorption were 1.5 decades off, mostly too high, which only just passes, but is no better than guessing one value for all. The 16 free-energy barriers to a first reaction on metals were 26% off, mostly too low, which misses (rev-vdW-DF2 was 26% off, mostly too low, and misses). The 14 free-energy barriers to a layer's decomposition on metals were 51% off, mostly too high, which misses, and is no better than guessing one value for all (rev-vdW-DF2 was 50% off, and misses). The worst was four times too high, in a perfect layer that left its fragments no free site, and 3 more layers gave no value. The 10 chances that a precursor reacts at a collision were 4.2 decades off, too high in 8, which misses, and is no better than guessing one value for all (rev-vdW-DF2 was 4.0 decades off, too high in 8, and misses). About half of those references are our estimates from the dose that saturates a face, whereas the calculation is for its best site. The 12 chances that H₂ or CH₄ reacts at a collision with a metal were 1.6 decades off, too high in 12, which passes (rev-vdW-DF2 was 1.0 decades off, too high in 10, and passes). The 43 full layers' densities were 27% off, which misses. On metals the outcome was right for 42 of 43 molecules that react on heating, and 18 of 27 that leave whole, which misses. Another 5 of its slowest cases hadn't ended. No rate was checked for a precursor of Mo, Ru or Hf, on a native oxide, or for any precursor on a layer. These are calculated steps on ideal slabs, and no forecast of whether or where a film grows, even where the methods agree. A rule that we built on such steps called 22 of 50 published cases of selective deposition rightly (44%), where always saying “no selectivity” gets 25."], "members": [{"member": "AcOH [acetic acid]", "r²SCAN+rVV10": -0.01, "rev-vdW-DF2": 0.13, "optB88-vdW": 0.24}, {"member": "BuSH [butanethiol]", "r²SCAN+rVV10": -1.14, "rev-vdW-DF2": -0.87, "optB88-vdW": -0.57}, {"member": "Hacac [acetylacetone (enol)]", "r²SCAN+rVV10": -1.01, "rev-vdW-DF2": -0.6, "optB88-vdW": -0.2}, {"member": "SiMe₂(NMe₂)₂ [bis(dimethylamino)dimethylsilane]", "r²SCAN+rVV10": -0.78, "rev-vdW-DF2": -0.4, "optB88-vdW": -0.21}, {"member": "SiMe₃(NMe₂) [(dimethylamino)trimethylsilane]", "r²SCAN+rVV10": -0.37, "rev-vdW-DF2": -0.04, "optB88-vdW": 0.14}, {"member": "aniline", "r²SCAN+rVV10": -2.34, "rev-vdW-DF2": -2.0, "optB88-vdW": -1.44}], "agreement": {"margin": 0.05, "all methods": {"on_each_member's_sign": {"agree": 4, "disagree": 1, "too_close_to_tell": 1}, "on_each_pair's_order": {"agree": 14, "disagree": 0, "too_close_to_tell": 1}}, "rev-vdW-DF2 against r²SCAN+rVV10": {"on_each_member's_sign": {"agree": 4, "disagree": 0, "too_close_to_tell": 2}, "on_each_pair's_order": {"agree": 15, "disagree": 0}, "mean_difference": 0.312, "mean_absolute_difference_as_percent_of_the_mean_size": 33.1, "mean_absolute_difference_in_changes_between_members_as_percent_of_their_mean_size": 11.9}, "optB88-vdW against r²SCAN+rVV10": {"on_each_member's_sign": {"agree": 4, "disagree": 1, "too_close_to_tell": 1}, "on_each_pair's_order": {"agree": 14, "disagree": 0, "too_close_to_tell": 1}, "mean_difference": 0.602, "mean_absolute_difference_as_percent_of_the_mean_size": 63.9, "mean_absolute_difference_in_changes_between_members_as_percent_of_their_mean_size": 29.2}}}]}